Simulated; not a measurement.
{"material": "amorphous Nb₆₁Zr₃₉ oxide", "nominal_atomic_percent": {"Nb": 18.46, "O": 69.74, "Zr": 11.8}, "how_its_cells_were_made": "The learned potential PET-MAD-S 1.6 cooled 6 melts of about 98 atoms (starting temperature 3500 to 4200 K) at 77 to 93 K/ps, with its pressure corrected to DFT's, to 45% of their starting temperature, and then to 300 K in a few ps. VASP, in r²SCAN+rVV10 without spin, then relaxed each glass's atoms and volume at 0 K. Springs kept the hot anions from pairing. So fast a quench leaves more disorder than a real glass has, and the composition may really crystallise or unmix.", "cell": "Number 1 of 6. One cell's values scatter about the glass's.", "atoms_in_the_cell": {"Nb": 18, "O": 69, "Zr": 12}, "structure": {"method": "A learned potential's quench, last relaxed in r²SCAN+rVV10 by our DFT code.", "cubic_cell_side_angstrom": 10.99, "positions_angstrom": {"Nb": [[0.32, 4.73, 6.93], [6.17, 2.92, 0.73], [7.75, 0.43, 9.72], [8.14, 5.64, 7.03], [5.25, 5.59, 4.98], [9.7, 0.2, 1.95], [2.69, 8.07, 1.89], [4.88, 0.41, 7.95], [10.39, 1.49, 8.34], [9.23, 4.12, 10.2], [4.32, 6.07, 9.61], [8.79, 9.49, 4.46], [6.02, 8.11, 2.82], [10.89, 8.73, 10.96], [2.07, 0.71, 2.75], [6.39, 0.25, 3.39], [9.73, 2.92, 3.98], [2.34, 7.08, 6.85]], "O": [[9.94, 4.63, 8.44], [3.08, 9.28, 0.29], [2.27, 6.38, 2.69], [3.33, 7.27, 8.51], [3.04, 2.6, 6.04], [5.57, 3.84, 5.5], [7.97, 10.38, 2.61], [7.89, 0.03, 4.97], [7.4, 4.03, 7.61], [3.03, 1.04, 8.38], [2.29, 4.0, 1.77], [4.47, 10.39, 9.55], [5.33, 4.6, 0.17], [2.19, 9.72, 2.77], [4.49, 10.51, 6.44], [0.39, 3.62, 5.35], [5.64, 6.15, 3.16], [9.81, 5.7, 6.14], [4.98, 3.38, 2.34], [4.41, 7.4, 1.3], [2.01, 5.01, 7.75], [8.98, 1.86, 2.6], [7.03, 9.7, 10.06], [0.7, 1.34, 9.96], [0.18, 10.36, 0.81], [5.45, 9.86, 1.87], [2.47, 8.7, 6.01], [9.16, 1.98, 7.05], [9.76, 8.29, 9.34], [2.15, 2.42, 3.73], [6.37, 1.42, 1.94], [2.7, 1.01, 0.92], [0.45, 1.46, 2.07], [0.81, 2.78, 7.64], [9.29, 8.35, 0.77], [1.07, 7.63, 0.85], [6.89, 0.57, 7.88], [3.98, 8.15, 3.55], [10.55, 1.4, 4.68], [0.6, 7.38, 7.54], [6.03, 1.58, 4.78], [7.69, 8.06, 3.83], [6.83, 7.91, 1.15], [10.64, 4.28, 3.04], [3.65, 4.66, 4.02], [2.8, 3.12, 10.01], [10.28, 9.96, 3.36], [5.74, 7.35, 9.92], [6.27, 1.63, 10.27], [8.73, 0.34, 0.35], [0.4, 0.2, 7.2], [1.43, 5.88, 5.49], [8.27, 3.39, 4.99], [8.47, 5.76, 10.62], [7.87, 3.48, 0.64], [4.09, 0.66, 3.46], [1.07, 9.54, 9.38], [3.08, 5.79, 10.92], [4.58, 4.7, 8.43], [1.98, 0.08, 4.75], [9.58, 8.97, 6.08], [8.96, 2.24, 9.59], [5.13, 2.26, 7.56], [5.74, 9.62, 4.28], [7.89, 6.92, 8.27], [10.79, 3.99, 0.07], [9.39, 10.8, 8.75], [6.89, 6.2, 5.74], [4.09, 6.46, 6.06]], "Zr": [[4.02, 5.15, 1.75], [3.62, 9.78, 4.68], [4.26, 2.65, 4.29], [7.95, 7.65, 10.3], [7.14, 2.36, 6.48], [5.16, 9.07, 0.04], [1.22, 1.61, 5.79], [2.35, 10.93, 10.07], [10.68, 9.21, 7.76], [3.24, 3.21, 8.05], [1.52, 4.7, 3.7], [1.46, 2.81, 0.37]]}}, "density": {"method": "The volume that VASP's r²SCAN+rVV10 gave after the learned potential's quench.", "known_error": "It was 4% from the measured density (root mean square) in 45 oxide glasses and dense films.", "g_per_cm3": 4.84}, "thermal_conductivity": {"method": "Calculated by the harmonic theory of Allen and Feldman, in r²SCAN+rVV10 without spin, by our plane-wave PAW DFT code. That relaxed the cell's atoms again at its volume, to 0.003 eV/Å, and found its force constants by perturbation theory, at 500 eV and Γ. They were interpolated to 4×4×4 wavevectors, with the long-ranged forces of the Born charges. A mode's diffusivity sums its couplings to the others by the heat flux, and we gave that sum's delta function a Gaussian's standard deviation of 1.1 meV, which is four spacings of the lower half of the modes. The modes have Bose–Einstein statistics, and the structure is frozen at every temperature. Anharmonicity, the long free paths of sound waves, any electrons' heat and a film's interfaces are left out.", "known_error": "It usually reads low, and it failed its check on films. For about 55 bulk oxide glasses at room temperature, it gave a median 0.8 of the measured value, and 0.65 to 1.1 for eight in ten. About a quarter of those were measured as diffusivities, which we multiplied by our own heat capacities. For 19 oxide and nitride films the median was 0.8 too, but that range was 0.5 to 1.6, and it predicted the changes between one laboratory's films no better than assuming none. In–Zn and In–Ga–Zn oxides read 0.45 to 0.75, and no oxide of Hf or Zr could be checked. Other temperatures are nearly unchecked, and the cold values can be much lower still, as Si₃N₄'s was at 100 K.", "at_300_k_w_per_m_k": 0.883, "along_x_y_and_z_at_300_k_w_per_m_k": [0.884, 0.859, 0.905], "by_temperature_w_per_m_k": {"100 K": 0.436, "150 K": 0.611, "200 K": 0.733, "250 K": 0.82, "300 K": 0.883, "400 K": 0.962, "500 K": 1.01, "600 K": 1.03}}, "dielectric_response": {"method": "Perturbation theory in r²SCAN+rVV10 by our DFT code, on a shifted 2×2×2 mesh, with the ions' part from the harmonic modes at Γ. One soft mode can dominate that part in a cell.", "known_error": "These weren't themselves checked against measurements. In 356 oxide cells both constants were a median 2% above those of a method in VASP, whose static constant erred by about 25% against measured oxides. That one was 1.6 to 1.8 times too high for five of nine films with much La or Zr, and only 0.4 to 0.6 of the four highest measured constants, those of Nb₂O₅, SrTa₂O₆, LaLuO₃ and a bismuth borate.", "electronic_dielectric_constant": 4.72, "static_dielectric_constant": 24.4, "mean_born_charges_e": {"Nb": 6.03, "O": -2.55, "Zr": 5.59}}, "run_times": ["r²SCAN+rVV10 relaxation, perturbation theory with a field and Allen–Feldman sums in our DFT code (99 atoms): 579 s on 16 vCPUs (AMD EPYC)."]}